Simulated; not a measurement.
{"formula": "CaNiPt3B", "space_group": "Cmmm", "property": "magnetic moments under pressure", "method": {"name": "r²SCAN, from cells of slightly less and more volume with the shape and atoms relaxed, at 0 K", "program": "dft", "known_error": "In our tests of r²SCAN on three strongly magnetic metals, the net moment's fall with pressure was within 12% of the measured one in two of them, but three times too small in YFe₂, and in 29 crystals whose d ln m/d ln V was 1 or more, another meta-GGA found no magnetic order in half, and typically differed by a factor of two in the rest."}, "notes": ["The values leave out spin–orbit coupling.", "The remaining notes are on the crystal's structure and ground state.", "r²SCAN can give a metal moments that are too large, or that the real one lacks, and can choose the wrong order."], "caution": "Some of these results are doubtful; see the notes after them.", "structure": {"cell": {"a": 5.465, "b": 9.437, "c": 7.155}, "sites": [["Ca", "2a", 0, 0, 0], ["Ca", "2d", 0, 0, 0.5], ["Ni", "4i", 0, 0.3454, 0], ["Pt", "4l", 0, 0.5, 0.2961], ["Pt", "8m", 0.25, 0.25, 0.2851], ["B", "4j", 0, 0.3291, 0.5]], "relaxed_in": "r²SCAN", "starting_structure": "a calculated one from the Open Quantum Materials Database"}, "values": {"log_moment_slope_with_log_volume": 3.24, "hydrostatic_bulk_modulus_GPa": 160}, "ground_state": {"method": "r²SCAN", "program": "dft", "energy_above_hull_meV_per_atom": 64, "magnetic_order": "antiferromagnetic"}, "notes_on_the_results": {"notes": ["With 2% less and more volume (steps of 0.02 in ln V), and the shape and atoms relaxed, in the same magnetic order, the pressure changes by +3.35 and −3.05 GPa, which is a bulk modulus of 160 GPa. Each 1% of volume changes a by 0.36%, b by 0.36% and c by 0.28%.", "The integral of the spin density's size, which is 0.17 μB per atom, changes by −7.12% when squeezed and by +5.85% when stretched, so d ln m/d ln V is 3.24.", "Its elastic constants didn't settle whether the structure is mechanically stable, and these results are for it with its symmetry kept.", "The remaining notes are on the crystal's structure and ground state.", "The crystal's relaxation began in space group P6/mmm with 12 atoms in the primitive cell, and didn't keep that symmetry."]}, "run_times": {"this_property": ["r²SCAN relaxation in a fixed cell, 6 runs (24 atoms, 240 k-points, spin-polarised): from 2.1 min to 5.2 min (both of those: 4 steps) on 16 vCPUs (Intel Xeon), summing to 21 min."]}}